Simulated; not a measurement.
{"property": "XPS core-level shifts at a defect", "host": "diamond", "formula": "C", "space_group": "Fd-3m", "defect": "Al on a site of C next to As on a site of C", "symbol": "Al_C–As_C(+2)", "charge": 2, "series": ["Core-level shifts of Al in diamond", "Core-level shifts of the host's atoms around a guest on a site of C next to As on a site of C in diamond"], "method": "Every value is calculated by DFT, and not measured, in the plane-wave PAW program VASP 6.6.1. The cell has 216 sites, on a lattice from r²SCAN in our DFT code, with one mean-value k-point, a cutoff of 410 eV and the PAW files Al_GW, As_GW and C. The start is the lowest state of this charge in an earlier search of many sites, shapes and spins, in r²SCAN and HSE06. Its relaxation is in the meta-GGA r²SCAN, as a closed shell. That state's bonds, charges and core levels are used to choose at most three atoms, within 5.5 Å of the defect. On that structure, r²SCAN, the screened hybrid HSE06 and the GGA PBEsol give each one's binding energy as the difference of two total energies (ΔSCF), without and with a whole core hole. Its electron leaves the cell, the valence electrons relax, and the atoms and the other core electrons are held. The hole has no spin, and there is no spin–orbit coupling. Such an energy holds a constant of the PAW file, so only its shift is given, from a reference in the same supercell. Our own code aligns each cell with the perfect one by its far atoms' core levels, and takes out the potential of a charged defect's images, as Kumagai and Oba's point charges (Phys. Rev. B 89, 195205) in the crystal's calculated static permittivity. The warm-ups start from neutral atoms' density, which in a charged cell draws a harmless warning from VASP's mixer (BRMIX).", "definitions": "A positive shift is to a higher binding energy. It's that between two peaks of one sample, with one Fermi level, in the limit of few defects. A defect that moves the Fermi level also moves all the peaks together, which isn't counted. A charged defect's own potential is counted, with no screening by free carriers or by a nearby defect of the other sign. The initial-state part is from the Kohn–Sham core level in the ground state, and the screening part is the rest, which is negative where the electrons screen the hole better than at the reference. The final state is the one that an SCF with a closed shell reached, and there are no satellites, widths or intensities. Few atoms lie beside a dilute defect, so a shift doesn't show that its peak could be seen. A small v is a vacancy.", "lab_check": "This method missed its lab check, whose mark was a mean miss of 25%. On 36 shifts of a host's atom with one or two known bonds changed, r²SCAN's mean miss was 0.63 eV, or 56% of the measured shifts' mean size (59% in HSE06 and 52% in PBEsol). Of the 34 that were measured at 0.3 eV or more, it gave 33 the right sign and 1 almost no shift, but it gave the smaller shift of Si–H in silicon the wrong sign. All are lines of O, C, Si, Ge or As, so no metal's line was checked, and none was measured at a lone defect in a bulk crystal. They are of the same bond at a surface, at an interface or in a film, where its strain, screening and charge differ. Our shift was too large in 13 of the 14 where our defect was charged (mostly O–H), and too small in 15 of the 22 where it was neutral. On 6 shifts between two forms of a guest, mostly in heavily doped or implanted samples, r²SCAN's mean miss was 2.55 eV (89%), with every sign right. Most of that miss is from two shifts in SiO₂ between forms of opposite charge, which it made about 2.5 times too large.", "known_error": "In our tests in r²SCAN, a cell about twice as large moved 35 shifts at 16 charged defects by a mean 0.02 eV (1.5% of their mean size) and at most 0.08, and 12 shifts at 6 neutral ones by a mean 0.04 eV (6%) and at most 0.15, at a deep defect in silicon. A cutoff of 600 eV with harder PAW files for the light elements moved 20 shifts by a mean 0.01 eV (0.7%). Like atoms' core levels in the perfect cells differ by up to 0.04 eV, and mostly by under 0.01, so a shift of under 0.1 eV means little. Searching 61 defects again, with three times the random moves, found a lower state at 7 of their 183 stable charges (4%).", "notes": ["A list of an atom's neighbours stops at twelve or fourteen, and may skip mere contacts, so more atoms can lie within its range of lengths.", "With one k-point, atoms that should be alike beside a deep defect in silicon can differ in their places and shifts, and the most shifted of them is the one given. This host has shown the same error.", "In our tests on a few gas molecules, the frozen core of this PAW file for Al put two Al 2p shifts a mean 0.15 eV (12%) off all-electron ΔSCF's in PySCF.", "This PAW file for As freezes the shallow 3d shell that holds the hole, which can put its shifts off, above all beside O or F. "], "lines": [{"line": "Al 2p", "atom": "Al1", "which": "the defect's own Al", "neighbours_in_r²SCAN": "9 C at 1.79 to 2.18 Å and 1 As at 2.23 Å", "against": "the line of Al_C(-1) in the same crystal", "note": "With the hole the far atoms feel only part of the charge that they do of a hole in the perfect crystal (72% in r²SCAN and 69% in PBEsol). So some charge may have fallen towards that hole, or another final state may lie close by, and this shift is less sure.", "shift_eV": {"r²SCAN": 6.16, "HSE06": 6.34, "PBEsol": 5.96}, "agreement_between_methods": "The three methods agree on the sign. They span 0.38 eV, or 6% of their mean size.", "parts_in_r²SCAN_eV": {"initial_state": 6.26, "screening": -0.1}, "alignment_and_images_included_in_r²SCAN_eV": 1.94, "reference_sites_in_r²SCAN": [{"neighbours": "4 C at 1.77 Å"}]}, {"line": "As 3d", "atom": "As2", "which": "the defect's own As", "neighbours_in_r²SCAN": "4 C at 1.83 to 2.38 Å and 1 Al at 2.23 Å", "against": "the line of As_C(+1) in the same crystal", "no_value": {"r²SCAN": "With the core hole, the far atoms feel about half of the usual charge or less, by a rough test of ours. So unless a filled defect level is only polarised, the valence band may have given the defect much of an electron, leaving a hole spread over the cell, whose energy this cell can't give."}}, {"line": "C 1s", "atom": "C8", "which": "the C whose bonds the defect changes most, or one of several such, which is on or near a site of its own, 1.8 Å from the nearest part of the defect", "neighbours_in_r²SCAN": "3 C at 1.52 to 1.55 Å and 1 As at 1.83 Å", "against": "the line of C in the perfect crystal", "shift_eV": {"r²SCAN": 0.93, "HSE06": 0.99, "PBEsol": 0.95}, "agreement_between_methods": "The three methods agree on the sign. They span 0.06 eV, or 6% of their mean size.", "parts_in_r²SCAN_eV": {"initial_state": 1.2, "screening": -0.27}, "alignment_and_images_included_in_r²SCAN_eV": 1.32, "reference_sites_in_r²SCAN": [{"neighbours": "4 C at 1.54 Å"}]}], "structure_in_r²SCAN": {"shape": "One Al lies between the sites, with 9 C at 1.79 to 2.18 Å and 1 As at 2.23 Å. One As lies 0.30 Å from a 4-fold site of C, with 4 C at 1.83 to 2.38 Å and 1 Al at 2.23 Å. Those two atoms are 2.23 Å apart.", "largest_force_eV_per_Å": 0.03, "triplet_above_the_closed_shell_at_this_structure_and_k_point_eV": 1.54, "nearest_and_most_shifted_atoms": {"columns": "atom, x, y and z (Å from the defect's middle), and initial-state shift (eV; Al 2p, As 3d and C 1s) from its own site in the perfect crystal, or for one of the defect's own atoms from its reference", "rows": ["Al1 0.646 -0.646 0.644 +6.26", "As2 -0.645 0.646 -0.644 +0.79", "C3 1.019 -1.019 -1.064 +0.86", "C4 -1.065 -1.015 1.015 +0.92", "C5 1.014 1.065 1.015 +0.93", "C6 -1.785 1.785 0.218 +1.18", "C7 0.219 1.783 -1.783 +1.19", "C8 -1.783 -0.219 -1.783 +1.20", "C9 1.906 -0.013 1.905 +2.81", "C10 0.012 -1.906 1.905 +2.80", "C11 1.907 -1.907 0.009 +2.77", "C12 2.779 -0.948 0.946 +2.46", "C13 0.948 -2.780 0.946 +2.46", "C14 0.947 -0.947 2.779 +2.47", "C15 -0.837 2.663 1.017 +1.34", "C16 -2.663 0.836 1.016 +1.34", "C17 2.768 0.857 2.768 +1.60", "C18 -0.857 -2.769 2.768 +1.60"]}, "references": {"Al_C(-1)": "One Al lies on a 4-fold site of C, with 4 C at 1.77 Å.", "As_C(+1)": "One As lies on a 4-fold site of C, with 4 C at 1.77 Å."}, "primitive_cell_Å": ["0.0000 1.7799 -1.7799", "-1.7799 -1.7799 0.0000", "0.0000 1.7799 1.7799"], "supercell_matrix": [[-3, 0, 3], [-3, 0, -3], [-3, -6, -3]], "nearest_image_Å": 10.7}, "run_times": ["r²SCAN relaxation in VASP, with core levels and a triplet's single point, 3 runs (216 atoms): 177 to 411 s each on 16 vCPUs (AMD EPYC).", "r²SCAN relaxation of the perfect cell in VASP, with core levels and Bader charges (216 atoms): 156 s on 16 vCPUs (AMD EPYC).", "r²SCAN single point in VASP, and its Bader charges in critic2 (216 atoms): 141 s on 16 vCPUs (AMD EPYC).", "r²SCAN single points without a core hole and with each, in VASP, from a semilocal warm-up, 4 runs (216 atoms): 105 to 735 s each on 16 vCPUs (AMD EPYC, Intel Xeon).", "HSE06 single point without a core hole, in VASP, from a semilocal warm-up, 3 runs (216 atoms): 320 to 385 s each on 16 vCPUs (AMD EPYC, Intel Xeon).", "HSE06 single point with a core hole, in VASP, from a semilocal warm-up, 4 runs (216 atoms): 279 to 452 s each on 16 vCPUs (AMD EPYC, Intel Xeon).", "PBEsol single points without a core hole and with each, in VASP, from a semilocal warm-up, 3 runs (216 atoms): 115 to 223 s each on 16 vCPUs (AMD EPYC).", "PBEsol single point without a core hole, in VASP, from a semilocal warm-up (216 atoms): 80 s on 16 vCPUs (AMD EPYC)."]}